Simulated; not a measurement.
{"formula": "Pd8Si2Se", "space_group": "C2/m", "property": "electric field gradients and quadrupole couplings", "method": {"name": "r²SCAN", "program": "dft", "known_error": "In our tests on 74 crystals, 83 quadrupole couplings of various elements lay typically 10% from the measured ones, and within 25% four times in five, though small ones can be far off."}, "notes": ["The gradients are for atoms at rest. Vzz is the tensor's principal value of largest size. A site's number counts its element's sites in the structure's order."], "caution": "Some of these results are doubtful; see the notes after them.", "structure": {"cell": {"a": 14.865, "b": 3.9, "c": 6.012, "beta": 108.51}, "sites": [["Pd", "4i", 0.0938, 0, 0.4701], ["Pd", "4i", 0.1751, 0, 0.964], ["Pd", "4i", 0.2948, 0, 0.6798], ["Pd", "4i", 0.4639, 0, 0.2403], ["Si", "4i", 0.3151, 0, 0.3051], ["Se", "2a", 0, 0, 0]], "relaxed_in": "r²SCAN", "starting_structure": "a calculated one from the Alexandria database"}, "values": {"sites": {"Pd1": {"Vzz_1e21_V_per_m2": null}, "Pd2": {"Vzz_1e21_V_per_m2": null}, "Pd3": {"Vzz_1e21_V_per_m2": null}, "Pd4": {"Vzz_1e21_V_per_m2": null}, "Si": {"Vzz_1e21_V_per_m2": 0.71, "asymmetry": 0.97}, "Se": {"Vzz_1e21_V_per_m2": -3.09, "asymmetry": 0.65, "Vzz_axis": "along b"}}}, "ground_state": {"method": "r²SCAN", "program": "dft", "energy_above_hull_meV_per_atom": 25, "magnetic_order": "none"}, "notes_on_the_results": {"notes": ["In 10²¹ V/m², Vzz comes out as −2.81 (asymmetry 0.70) at Pd1, −1.74 (asymmetry 0.29) at Pd2, −0.65 (asymmetry 0.29) at Pd3 and +8.17 (asymmetry 0.40) at Pd4. That isn't given as a value, since it's what is left of large parts that cancel, on which our codes have disagreed.", "At Se, a coarser mesh of k-points changes the gradient by 13%.", "By Löwdin's projections, Se's p orbital along the axis of Vzz holds 1.45 electrons, and the two across it 1.44 each on average. These counts move charge from anions to cations, so they compare only between sites with like neighbours, and to about 0.03 electron. In our tests an imbalance of under 0.2 electron followed the gradient poorly.", "At Si, a coarser mesh of k-points may change the gradient by up to a quarter, or by 0.04 × 10²¹ V/m² where it is small.", "Where the asymmetry is near 1, Vzz's sign and axis say little."]}, "run_times": {"this_property": ["r²SCAN single point with electric field gradients, 2 runs (11 atoms): 20 s (560 k-points) and 46 s (1,296 k-points) on 16 vCPUs (Intel Xeon).", "r²SCAN single point (11 atoms, 560 k-points): 24 s on 16 vCPUs (Intel Xeon).", "Together these used 24 vCPU-minutes."]}}